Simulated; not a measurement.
{"formula": "BaSn2", "space_group": "P6_3/mmc", "property": "Bader charges", "method": {"name": "r²SCAN, with Bader's analysis of the density", "program": "our DFT code", "known_error": "In our tests on over 100 crystals, our DFT code's and VASP's mean charges of an element differed by 0.01 e in the median, and by about 0.3 e at most, in perchlorates, where our DFT code's match a calculation with all the electrons."}, "notes": ["A Bader charge is not an oxidation state: in a salt it's usually smaller, and in an alloy it also counts how the atoms share the space.", "Our own script averages the atoms' charges, and gives any maximum of the density on a bond between two like atoms of a non-metal or metalloid to those atoms.", "Electrons between the atoms, as in an electride, count as an atom's unless the density has a maximum there.", "The values leave out spin–orbit coupling."], "values": {"mean_charges_e": {"Ba": 1.24, "Sn": -0.62}, "mean_basin_volumes_Å3": {"Ba": 31.2, "Sn": 38.5}}, "structure": {"cell": {"a": 4.687, "c": 22.74}, "sites": [["Ba", "2a", 0, 0, 0], ["Ba", "2b", 0, 0, 0.25], ["Sn", "4f", "1/3", "2/3", 0.0986], ["Sn", "4f", "1/3", "2/3", 0.6493]], "relaxed_in": "r²SCAN", "starting_structure": "a calculated one from the Alexandria database"}, "ground_state": {"method": "r²SCAN", "program": "our DFT code", "energy_above_hull_meV_per_atom": 24, "magnetic_order": "none"}, "notes_on_the_results": {"notes": ["The remaining notes are on the crystal's structure and ground state.", "The crystal lies 24 meV per atom above another structure of this formula, a measured one (COD 8102994) in space group P-3m1."]}, "run_times": {"this_property": ["Our DFT code, r²SCAN single point with Bader charges (12 atoms, 363 k-points): 18 s on 4 vCPUs (AMD EPYC)."]}}